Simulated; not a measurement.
{"formula": "Sr3Tm2UP6", "space_group": "C2/m", "property": "refractive index and optical absorption", "method": {"name": "r²SCAN+rVV10 by independent particles, moved to HSE06's gap, without excitons, local fields, phonons or spin–orbit coupling", "program": "our DFT code", "known_error": "We have no test with 4f electrons held in the core, and in our tests on 54 other crystals with direct gaps over 1.2 eV, it missed the refractive index measured below the gap by 3% on average."}, "notes": ["The onsets share the error of HSE06's gap. In our three tests on gaps that end in an empty f level, HSE06 without spin–orbit coupling lay 0 to 1.1 eV above the measured optical gap.", "Coordinates of k are in the reciprocal axes of the conventional cell.", "The remaining notes are on the crystal's structure and ground state.", "Tm is calculated as trivalent, with its 4f electrons held in the core, so their moment and levels are left out. Its PAW file is pslibrary's, regenerated with an added f projector that was set by agreement with VASP.", "Tm's empty 4f level may really lie below the conduction band, and narrow the gap.", "With spin–orbit coupling a gap in r²SCAN+rVV10 is usually too narrow, so it needn't be nearer the real one than the gap without.", "The ground state's values with spin–orbit coupling are our DFT code's without it, plus the changes that VASP finds in r²SCAN, since our DFT code can't add it with our PAW files that hold 4f electrons in the core."], "caution": "Some of these results are doubtful; see the notes after them.", "values": {"refractive_index_at_long_wavelengths": 3.32, "electronic_permittivity": 11.0, "refractive_index_at_589_nm": 3.84, "refractive_index_at_589_nm_by_polarisation": {"nearly perpendicular to the ab plane": 3.56, "along b": 3.83, "at 4° from a": 4.11}, "birefringence_at_long_wavelengths": 0.257, "birefringence_at_589_nm": 0.548, "abbe_number": null, "onset_of_direct_absorption_at_1_per_μm_eV": 1.44, "onset_above_band_gap_eV": 0.06, "onset_of_direct_absorption_at_10_per_μm_eV": 1.78, "direct_absorption_at_589_nm_per_μm": 29, "efficiency_of_an_ideal_solar_cell_0.5_μm_thick_by_direct_absorption_percent": 30.8}, "structure": {"cell": {"a": 7.043, "b": 12.195, "c": 7.296, "beta": 108.75}, "sites": [["Sr", "2a", 0, 0, 0], ["Sr", "4g", 0, 0.3301, 0], ["Tm", "4h", 0, 0.1662, 0.5], ["U", "2d", 0, 0.5, 0.5], ["P", "4i", 0.2523, 0, 0.7137], ["P", "8j", 0.2312, 0.3399, 0.7139]], "relaxed_in": "r²SCAN+rVV10", "starting_structure": "a calculated one from the Alexandria database"}, "ground_state": {"method": "r²SCAN+rVV10", "program": "our DFT code", "energy_above_hull_meV_per_atom": 33, "magnetic_order_without_4f_moments": "none"}, "notes_on_the_results": {"notes": ["Every transition is moved up by 0.55 eV, which makes the least direct gap 1.43 eV, as in HSE06. The band gap in HSE06 is 1.38 eV, and without phonons nothing is absorbed between the two.", "The transition across r²SCAN+rVV10's least direct gap, at a point near k = (0.14, 1, 0.35), is weak: its Kane energy 2|p|²/m is 0.11 eV, as a mean over polarisations. The first transition at that point whose mean Kane energy is 1 eV or more lies 2.22 eV higher.", "The polarisations' onsets lie close together: their spread, from where one reaches 1 per μm to where all do, is 0.06 eV.", "Up to 8 eV, the mean ε₂, smoothed by 0.1 eV, has peaks of 15 at 2.4 eV and 8.4 at 6.0 eV.", "Light of 589 nm lies above the direct gap, so the index there is the real part of a complex one, which we haven't tested and which can change fast with the wavelength. The mean index doesn't rise from 656 nm to 486, where it is 4.56 and 3.39, so it has no Abbe number.", "Sunlight (AM1.5G) offers 33.7 mA/cm² above the band gap of 1.38 eV, of which a film 500 nm thick on a mirror, with no reflection at its front, absorbs 31.0 by direct transitions. With only the radiative loss of a perfect absorber with that gap, a film's efficiency would be 30.8%.", "With an empty 5f shell, the real absorption can begin far under HSE06's gap. UO₃'s begins about 1 eV under it (Wei et al., Chem. Sci. 16, 6744, 2025), and uranyl salts absorb from 2.5 eV (Skrodzki et al., Sci. Rep. 8, 11629, 2018), though our HSE06 gives UO₂F₂ a gap of 5.0 eV. If p, d or f levels of uranium form a band edge, spin–orbit coupling mixes them, which can brighten a weak or forbidden transition, though not one that parity forbids. The 4f electrons of Tm are held in the core, so every transition from or to them is missing, and the real crystal can absorb light below these onsets. r²SCAN+rVV10 misplaces the f levels of uranium, so the transitions from or to them are unreliable.", "Spin–orbit coupling, which is left out, narrows the least direct gap by an estimated 0.18 eV, and may move the onsets by as much.", "The remaining notes are on the crystal's structure and ground state.", "The ground state's band edges weren't searched for again with spin–orbit coupling, so its gap with that may be too wide.", "At its size, the gap in r²SCAN+rVV10 is typically 20 to 40% too narrow, by our tests, and can be under half the real one."]}, "run_times": {"this_property": ["Our DFT code, HSE06 single point with band energies (12 atoms, 63 k-points, bands at 11 k-points): 5.5 min on 16 vCPUs (Intel Xeon).", "Our DFT code, r²SCAN+rVV10 single point with independent-particle optics (12 atoms, 5×5×5 k-mesh, 140 bands, k·p interpolation between the k-points): 82 s on 16 vCPUs (Intel Xeon).", "Our DFT code, r²SCAN+rVV10 single point with independent-particle optics (12 atoms, 5×5×5 k-mesh, 1 k-point for the optics, 56 empty bands): 24 s on 16 vCPUs (Intel Xeon).", "Together these used 1.9 vCPU-hours."]}}